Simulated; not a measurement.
{"formula": "SmTe", "space_group": "Fm-3m", "property": "sound and Debye temperature", "units": {"longitudinal speed of sound": "km/s", "transverse speed of sound": "km/s", "Debye temperature": "K"}, "notes": ["The starting structure is a measured one from the Crystallography Open Database, with 2 atoms in the primitive cell.", "Our PAW files hold the 4f electrons of Sm in the core, as those of a trivalent ion, so its 4f moments and levels are left out unless a method treats that shell by name. The crystal may really hold Sm²⁺, and values for the trivalent ion would then be far off through no fault of the functionals.", "A method without structure_from relaxed the crystal itself. Its time sums all of its runs on this crystal, with any search of magnetic orders. A method with structure_from starts from that ground state, whose runs its time leaves out, and so does one with relaxed_again_from, which then relaxes the crystal by its own method. Runs on elements and free atoms, which many crystals share, are mostly left out too. Machines differ, so like runs' times can differ severalfold. K-points are counted before symmetry."], "notes_on_several_methods": [{"methods": ["B3LYP, from the polycrystal's moduli", "PBE0, from the polycrystal's moduli", "r²SCAN0, from the polycrystal's moduli", "r²SCANh, from the polycrystal's moduli"], "note": "With unscreened exchange a metal's shear constants may be further off."}], "caution": "Some of these results are doubtful; see the notes after them.", "calculated": {"the local density approximation": [], "GGAs": [], "GGAs with dispersion forces": [], "meta-GGAs": [], "hybrid functionals": []}, "notes_on_the_results": {"notes_on_several_methods": [{"methods": ["B3LYP, from the polycrystal's moduli", "HSE06+D3, from the polycrystal's moduli", "HSE06, from the polycrystal's moduli", "HSEsol, from the polycrystal's moduli", "PBE0, from the polycrystal's moduli", "r²SCAN0, from the polycrystal's moduli", "r²SCANh, from the polycrystal's moduli"], "note": "r²SCAN has next to no gap there, so that correction is rough."}]}}